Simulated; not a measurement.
{"title": "The residual resistivity of Ir (fcc) with Re on sites of Ir, 12.0 for each 100 of all its sites", "composition, at.%": {"Ir": 88.0, "Re": 12.0}, "the perfect crystal": "Ir (fcc), Fm-3m (225)", "series": ["The residual resistivity of Ir (fcc) with Re on sites of Ir", "The residual resistivity of Ir (fcc) with defects, about 12 for each 100 of all the crystal's sites", "The residual resistivity of metals with Re on sites of the host, about 12 for each 100 of all the crystal's sites"], "method": "The Kubo–Greenwood formula, summed by our own script on the levels and velocities of plane-wave PAW DFT in VASP 6.6.1, in r²SCAN, PBEsol and LDA, all on structures that PBEsol relaxed at 400 eV on 2×2×2 k-points. Each method has one self-consistent run on each cell, on 8 other inequivalent k-points, at 400 eV, with a Gaussian smearing of 0.1 eV and the PBE PAW datasets Re and Ir. The runs have no spin, and no moments were tried. A periodic cell conducts perfectly by itself, so each one's conductivity, as a mean over directions, was summed with an added scattering rate η of 0.1 to 0.5 eV (a Lorentzian's half width), and fitted to 1/(ρ + aη) + cη. The result is the cells' mean ρ, and the extrapolation is our own. The atoms are at rest, so it leaves out phonons, as well as grain boundaries, surfaces, spin–orbit coupling and localisation beyond the cell.", "structures found by": "Three supercells of different shapes each had 208 Ir sites. In each, 25 random Ir atoms were replaced by Re. Each cell was shaken and relaxed on the learned potential PET-MAD, and PBEsol then relaxed its atoms and its cell. The disorder is frozen in, and wasn't annealed. We didn't calculate whether the crystal would hold so much, or would hold it in this form, so a real film may instead have other defects, clusters or a second phase.", "our tests": "We compared about 680 of our results with about 3 defects for each 100 sites, in PBEsol, with the dilute limit by another method and program, which they needn't match exactly. In hosts with ample carriers, about 530 defects with no spin gave a median of 0.99 times that limit, with four fifths between 0.78 and 1.22 times, and all between 0.3 and 2.5. Another 70 weak scatterers, whose limit is under 5 µΩ·cm, gave 0.8 to 2.3 times, and 34 that were run with spin 0.2 to 1.9. In semimetals and other hosts with few carriers, 46 gave 0.1 to 3.3 times. That leaves out the cases that we call unresolved and ten whose guests lay in another place, and no larger amount was compared. The functionals share these errors, so their spread is no bound on them.", "lab check": "This method narrowly passed its lab check on crystals. r²SCAN (or PBEsol, for three with moments) was off by a factor of 1.32 on average, where our limit for passing is 1.35, against the measured residual resistivities of 21 crystals with 2 to 26% of vacancies or solutes. It gave 0.6 to 1.3 times the measured value, but 3.5 times for one nitride whose perfect crystal is unstable. It put in the right order all ten pairs that differ only in amount, and whose measured values differ by over 20%. None had interstitials or exchanged atoms, and none was of NiAl, TiN, Ru, Mo, Rh or Ir.", "doubts": ["Spin–orbit coupling, which these values lack, raised the resistivity of a lone defect of their sort by 25% in our other runs."], "results": {"r²SCAN": {"the residual resistivity, in µΩ·cm": 15.9, "the same from each cell alone, µΩ·cm": [16.1, 16.4, 15.1], "the same from η of 0.2 to 0.6 eV, µΩ·cm": 16.8, "the same for the perfect crystal, which should give zero, µΩ·cm": 0.1, "states at the Fermi level, per eV and atom": 0.79, "the perfect crystal's states there": 0.81}, "PBEsol": {"the residual resistivity, in µΩ·cm": 14.5, "the same from each cell alone, µΩ·cm": [14.6, 14.9, 14.0], "the same from η of 0.2 to 0.6 eV, µΩ·cm": 15.4, "the same for the perfect crystal, which should give zero, µΩ·cm": 0.1, "states at the Fermi level, per eV and atom": 0.84, "the perfect crystal's states there": 0.84}, "LDA": {"the residual resistivity, in µΩ·cm": 14.5, "the same from each cell alone, µΩ·cm": [14.8, 14.8, 14.0], "the same from η of 0.2 to 0.6 eV, µΩ·cm": 15.4, "the same for the perfect crystal, which should give zero, µΩ·cm": 0.1, "states at the Fermi level, per eV and atom": 0.84, "the perfect crystal's states there": 0.84}}, "the methods' range, as % of their mean": 9, "the resistivity over the number of defects for each 100 of all the sites, µΩ·cm": {"r²SCAN": 1.3, "PBEsol": 1.2, "LDA": 1.2}, "each element's rough share of the states at the Fermi level within the atoms' spheres, in r²SCAN, %": {"Ir": 89, "Re": 11}, "the relaxed cells, in PBEsol": {"density, g/cm³": 22.5, "the perfect crystal's density, g/cm³": 22.6, "swelling over the perfect crystal with as many sites, % by volume (unsure by 0.5 points or more)": 0.2, "the largest principal strain of any cell against the perfect crystal, at equal volumes, % (unsure by up to 2 points)": 0.1, "rms move of the atoms from their sites, Å": 0.03, "shortest and typical distance from an atom of the first element to the nearest of the second, Å": {"Re–Re": [2.66, 2.71], "Re–Ir": [2.65, 2.67], "Ir–Ir": [2.66, 2.68]}}, "the first cell": {"vectors, Å": [[3.842, -9.59, 9.595], [3.839, -7.672, -11.513], [13.438, 5.752, 0.002]], "atoms, Å": [["Re", 15.34, -13.44, -1.92], ["Re", 19.22, -9.59, -1.91], ["Re", 15.36, -11.5, -0.01], ["Re", 7.67, -5.78, -9.59], ["Re", 5.77, -9.59, -7.65], ["Re", 11.5, -3.84, -7.67], ["Re", 5.77, -11.51, -5.78], ["Re", 15.34, -5.74, -1.91], ["Re", 9.63, -13.41, -0.01], ["Re", 5.76, -7.7, -5.74], ["Re", 7.68, -9.58, -1.92], ["Re", 13.44, -9.58, 3.82], ["Re", 5.76, -5.75, -3.84], ["Re", 9.61, -3.85, -1.92], ["Re", 17.28, -3.84, 5.75], ["Re", 19.16, -7.66, 3.83], ["Re", 5.77, -3.84, -1.91], ["Re", 7.68, -1.9, -1.92], ["Re", 9.6, 0.0, -1.92], ["Re", 3.84, -7.67, 0.01], ["Re", 9.6, -1.92, -0.01], ["Re", 9.59, -7.67, 5.76], ["Re", 11.51, -5.76, 5.75], ["Re", 13.44, -3.85, 5.77], ["Re", 11.54, 3.82, -0.01], ["Ir", 17.25, -3.84, -9.59], ["Ir", 17.3, -5.75, -7.67], ["Ir", 17.28, -7.64, -5.75], ["Ir", 15.37, -11.54, -3.84], ["Ir", 17.28, -9.6, -3.83], ["Ir", 19.19, -7.68, -3.83], ["Ir", 17.26, -11.53, -1.91], ["Ir", 11.53, -5.72, -9.6], ["Ir", 13.41, -3.82, -9.6], ["Ir", 15.34, -1.94, -9.64], ["Ir", 9.59, -9.59, -7.66], ["Ir", 11.51, -7.69, -7.68], ["Ir", 13.43, -5.73, -7.68], ["Ir", 15.37, -3.84, -7.65], ["Ir", 9.6, -11.51, -5.75], ["Ir", 11.51, -9.58, -5.77], ["Ir", 13.43, -7.66, -5.75], ["Ir", 15.34, -5.77, -5.77], ["Ir", 17.3, -3.84, -5.77], ["Ir", 9.59, -13.43, -3.84], ["Ir", 11.51, -11.5, -3.85], ["Ir", 13.44, -9.6, -3.84], ["Ir", 15.36, -7.66, -3.84], ["Ir", 17.28, -5.76, -3.84], ["Ir", 9.62, -15.32, -1.89], ["Ir", 11.5, -13.44, -1.88], ["Ir", 13.45, -11.5, -1.88], ["Ir", 15.35, -9.58, -1.9], ["Ir", 17.27, -7.67, -1.91], ["Ir", 17.29, -9.6, -0.02], ["Ir", 19.21, -7.67, -0.02], ["Ir", 5.77, -7.67, -9.6], ["Ir", 9.64, -3.84, -9.61], ["Ir", 7.65, -7.68, -7.67], ["Ir", 9.61, -5.73, -7.7], ["Ir", 13.42, -1.93, -7.69], ["Ir", 15.36, 0.04, -7.67], ["Ir", 7.63, -9.59, -5.75], ["Ir", 9.61, -7.66, -5.77], ["Ir", 11.51, -5.75, -5.77], ["Ir", 13.46, -3.85, -5.78], ["Ir", 15.36, -1.9, -5.76], ["Ir", 7.67, -11.5, -3.83], ["Ir", 9.6, -9.59, -3.83], ["Ir", 11.52, -7.68, -3.82], ["Ir", 13.45, -5.75, -3.82], ["Ir", 15.36, -3.85, -3.81], ["Ir", 7.68, -13.44, -1.91], ["Ir", 9.62, -11.5, -1.9], ["Ir", 11.51, -9.59, -1.91], ["Ir", 13.46, -7.68, -1.92], ["Ir", 17.26, -3.84, -1.91], ["Ir", 7.67, -15.33, 0.0], ["Ir", 11.51, -11.52, 0.01], ["Ir", 13.46, -9.6, 0.0], ["Ir", 15.35, -7.66, -0.02], ["Ir", 17.27, -5.77, -0.01], ["Ir", 13.45, -11.52, 1.93], ["Ir", 15.35, -9.6, 1.94], ["Ir", 17.29, -7.68, 1.92], ["Ir", 3.85, -7.68, -7.66], ["Ir", 5.77, -5.75, -7.68], ["Ir", 7.65, -3.85, -7.68], ["Ir", 7.66, -5.76, -5.76], ["Ir", 9.63, -3.85, -5.78], ["Ir", 11.51, -1.93, -5.77], ["Ir", 13.46, 0.01, -5.77], ["Ir", 5.76, -9.59, -3.85], ["Ir", 7.67, -7.67, -3.85], ["Ir", 9.6, -5.74, -3.84], ["Ir", 11.51, -3.83, -3.83], ["Ir", 13.44, -1.92, -3.86], ["Ir", 15.35, 0.0, -3.85], ["Ir", 5.78, -11.49, -1.91], ["Ir", 9.6, -7.7, -1.91], ["Ir", 11.51, -5.74, -1.92], ["Ir", 13.46, -3.85, -1.92], ["Ir", 15.35, -1.94, -1.89], ["Ir", 7.69, -11.52, -0.01], ["Ir", 9.57, -9.59, -0.01], ["Ir", 11.51, -7.66, 0.01], ["Ir", 13.45, -5.76, -0.02], ["Ir", 15.37, -3.84, 0.01], ["Ir", 7.68, -13.44, 1.94], ["Ir", 9.61, -11.52, 1.9], ["Ir", 11.53, -9.59, 1.94], ["Ir", 13.45, -7.7, 1.92], ["Ir", 15.37, -5.76, 1.92], ["Ir", 17.28, -3.83, 1.9], ["Ir", 15.34, -7.68, 3.85], ["Ir", 17.29, -5.76, 3.86], ["Ir", 3.85, -5.76, -5.74], ["Ir", 5.76, -3.85, -5.75], ["Ir", 7.68, -1.9, -5.74], ["Ir", 3.85, -7.66, -3.85], ["Ir", 7.66, -3.84, -3.8], ["Ir", 9.61, -1.91, -3.82], ["Ir", 11.5, -0.01, -3.84], ["Ir", 13.46, 1.89, -3.85], ["Ir", 5.76, -7.66, -1.92], ["Ir", 7.67, -5.73, -1.93], ["Ir", 11.47, -1.9, -1.92], ["Ir", 13.47, 0.01, -1.91], ["Ir", 5.75, -9.57, -0.02], ["Ir", 7.68, -7.67, -0.02], ["Ir", 9.6, -5.74, 0.0], ["Ir", 11.5, -3.83, -0.01], ["Ir", 13.43, -1.92, 0.0], ["Ir", 15.37, -0.04, 0.01], ["Ir", 5.78, -11.51, 1.95], ["Ir", 7.69, -9.59, 1.91], ["Ir", 9.6, -7.68, 1.93], ["Ir", 11.51, -5.75, 1.93], ["Ir", 13.44, -3.84, 1.92], ["Ir", 15.37, -1.92, 1.92], ["Ir", 7.67, -11.52, 3.83], ["Ir", 9.6, -9.55, 3.85], ["Ir", 11.53, -7.66, 3.85], ["Ir", 13.43, -5.73, 3.86], ["Ir", 15.35, -3.83, 3.86], ["Ir", 13.43, -7.7, 5.76], ["Ir", 15.37, -5.74, 5.74], ["Ir", 3.86, -3.84, -3.85], ["Ir", 5.77, -1.93, -3.82], ["Ir", 7.69, -0.01, -3.84], ["Ir", 3.85, -5.75, -1.93], ["Ir", 11.5, 1.92, -1.9], ["Ir", 13.43, 3.85, -1.91], ["Ir", 5.74, -5.76, -0.01], ["Ir", 7.7, -3.82, -0.04], ["Ir", 11.51, -0.03, -0.01], ["Ir", 13.43, 1.95, 0.01], ["Ir", 5.74, -7.69, 1.9], ["Ir", 7.67, -5.75, 1.92], ["Ir", 9.6, -3.82, 1.91], ["Ir", 11.52, -1.91, 1.9], ["Ir", 13.45, 0.01, 1.92], ["Ir", 5.75, -9.59, 3.84], ["Ir", 7.7, -7.68, 3.86], ["Ir", 9.61, -5.76, 3.87], ["Ir", 11.53, -3.85, 3.86], ["Ir", 13.44, -1.92, 3.88], ["Ir", 15.36, 0.0, 3.86], ["Ir", 5.75, -11.51, 5.74], ["Ir", 7.7, -9.59, 5.76], ["Ir", 15.36, -1.94, 5.75], ["Ir", 11.54, -7.66, 7.66], ["Ir", 13.43, -5.74, 7.7], ["Ir", 15.37, -3.84, 7.67], ["Ir", 1.92, -3.83, -1.91], ["Ir", 3.85, -1.95, -1.93], ["Ir", 5.75, 0.01, -1.91], ["Ir", 3.85, -3.83, -0.01], ["Ir", 5.78, -1.94, -0.02], ["Ir", 7.68, -0.05, -0.02], ["Ir", 9.6, 1.93, 0.01], ["Ir", 3.84, -5.75, 1.9], ["Ir", 5.76, -3.83, 1.92], ["Ir", 7.69, -1.92, 1.9], ["Ir", 9.6, 0.0, 1.91], ["Ir", 11.51, 1.92, 1.9], ["Ir", 3.84, -7.68, 3.86], ["Ir", 5.77, -5.77, 3.83], ["Ir", 7.68, -3.84, 3.83], ["Ir", 9.6, -1.92, 3.83], ["Ir", 11.52, -0.04, 3.85], ["Ir", 5.76, -7.7, 5.75], ["Ir", 7.69, -5.76, 5.75], ["Ir", 9.61, -3.85, 5.76], ["Ir", 11.52, -1.95, 5.74], ["Ir", 5.74, -9.58, 7.67], ["Ir", 7.68, -7.66, 7.67], ["Ir", 9.63, -5.75, 7.67], ["Ir", 1.94, -1.92, 0.0], ["Ir", 3.84, 0.0, 0.02], ["Ir", 5.75, 1.94, 0.01], ["Ir", 1.91, -3.82, 1.94], ["Ir", 3.82, -1.92, 1.95], ["Ir", 5.75, 0.01, 1.92], ["Ir", 3.82, -3.81, 3.87], ["Ir", 3.84, -5.74, 5.75], ["Ir", 3.82, -7.68, 7.67], ["Ir", 21.09, -11.5, -1.9]]}, "run_times": ["relaxations with the learned potential PET-MAD, and not DFT, 4 runs (208 atoms): 25 to 32 s each on 4 vCPUs (AMD EPYC, Intel Xeon).", "PBEsol relaxation, in VASP, 4 runs (208 atoms): 1,807 to 6,043 s each on 32 vCPUs (AMD EPYC).", "r²SCAN single point with optical matrix elements, in VASP, 6 runs (208 atoms): 3,081 to 13,119 s each on 32 vCPUs (AMD EPYC, Intel Xeon).", "PBEsol single point with optical matrix elements, in VASP, 6 runs (208 atoms): 2,370 to 11,543 s each on 32 vCPUs (AMD EPYC).", "LDA single point with optical matrix elements, in VASP, 6 runs (208 atoms): 1,721 to 6,879 s each on 32 vCPUs (AMD EPYC, Intel Xeon)."]}